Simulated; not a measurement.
{"formula": "Pb3(B3O7)(NO3)", "space_group": "Pnma", "property": "an insulator's quasiparticle gap, as photoemission measures it", "method": {"name": "G₀W₀, starting from the crystal as relaxed in r²SCAN", "program": "dft", "settings": {"start": "r²SCAN"}, "as_run": ["G₀W₀ from r²SCAN, by the DFT code, on the structure that r²SCAN relaxed in the DFT code, with the screening's full dependence on frequency and without spin–orbit coupling or phonons."], "by_quantity": ["band gap, least direct gap: G₀W₀ from r²SCAN"], "in_general": "One step of many-body perturbation theory corrects a starting functional's band edges for screened exchange and correlation. Excitons, phonons and spin–orbit coupling, which usually lower absorption edges, are left out. Started from r²SCAN it averaged 0.1 eV above 24 simple solids' measured gaps, and started from HSE06 0.3, scattering by 0.2. From r²SCAN, shallow filled d levels left gaps too narrow, by 1.4 eV in CuCl and 0.5 in ZnO, probably partly because our basis is incomplete. The DFT code calculates the quasiparticle levels. Our own scripts extrapolate them in plane waves and k-points, interpolate the corrections onto the crystal's denser bands, and for heavy atoms may estimate spin–orbit coupling from its effect in r²SCAN."}, "notes": ["G₀W₀ from r²SCAN, by the DFT code, on the structure that r²SCAN relaxed in the DFT code, with the screening's full dependence on frequency and without spin–orbit coupling or phonons."], "structure": {"cell": {"a": 10.392, "b": 7.987, "c": 11.162}, "sites": [["Pb", "4c", 0.2248, 0.25, 0.0387], ["Pb", "8d", 0.0802, 0.5206, 0.768], ["B", "4c", 0.1581, 0.25, 0.3046], ["B", "8d", 0.1243, 0.0982, 0.4969], ["N", "4c", 0.3863, 0.25, 0.5866], ["O", "4c", 0.0512, 0.25, 0.218], ["O", "4c", 0.1055, 0.25, 0.5559], ["O", "4c", 0.2801, 0.25, 0.2377], ["O", "4c", 0.3712, 0.25, 0.6977], ["O", "8d", 0.1038, 0.6137, 0.0308], ["O", "8d", 0.1216, 0.5448, 0.5628], ["O", "8d", 0.1519, 0.0958, 0.3772]], "relaxed_in": "r²SCAN", "starting_structure": "a measured one from the Crystallography Open Database"}, "values": {"band_gap_by_G₀W₀_from_r²SCAN_in_eV": 5.86, "least_direct_gap_by_G₀W₀_from_r²SCAN_in_eV": 5.86, "excess_of_the_least_direct_gap_over_the_band_gap_by_G₀W₀_from_r²SCAN_in_eV": 0}, "notes_on_the_results": {"notes": ["Band gap by G₀W₀: 5.86 eV, direct, at Γ. Other k-points, in another valley or along a flat band, lie so near an edge in energy that whether the gap is direct is too close to tell. Taken at face value, the valence band is 0.03 eV lower at the zone-boundary point k = (0.5, 0, 0) than at Γ, and the conduction band is about as high at the zone-boundary point k = (0.5, 0, 0.5) as at Γ. In r²SCAN the conduction-band bottom is at the zone-boundary point k = (0.5, 0, 0.5), where G₀W₀'s band is too near its own bottom to tell which is lower. Here k is in the reciprocal axes of the conventional cell.", "In r²SCAN, G₀W₀'s two edge states lie 3.52 eV apart. With bare exact exchange in place of r²SCAN's exchange and correlation they would lie 12.6 eV apart, so screening takes back 6.8 eV. The quasiparticles' weights Z are 0.78 at the top and 0.80 at the bottom.", "Convergence: 8 k-points, with the screening and the empty bands cut off at 100 eV, give an unconverged 5.75 eV. Extrapolating the mesh, from 4 and 8 points, changes that by 0.00 eV. Extrapolating the basis, by runs with harder PAW files and cutoffs of up to 260 eV on a coarser mesh, and by a remainder that is fitted to higher cutoffs in small cells, changes it by +0.11 eV. The numerical error is about ±0.07 eV, mostly from the basis.", "Spin–orbit coupling narrows r²SCAN's gap by 0.12 eV. Its effect varies with k, and applied point by point it would leave G₀W₀ with about 5.71 eV."], "on_the_method": {"caveats": ["The numerical error is about ±0.07 eV, mostly from the basis."], "uncertainty_of_the_calculation": {"band gap": "0.07 eV"}}}, "run_times": {"this_calculation": ["G₀W₀@r²SCAN quasiparticle energies with their ground state, 4 runs (68 atoms): from 93 s (1 k-point, 4,739 bands, 165 eV screening cutoff) to 5.1 min (1 k-point, 9,099 bands, 260 eV screening cutoff) on 60 vCPUs (AMD EPYC), summing to 10 min.", "G₀W₀@r²SCAN quasiparticle energies with their ground state, 2 runs (68 atoms, 1 k-point): 42 s (2,336 bands, 100 eV screening cutoff) and 50 s (2,543 bands, 105 eV screening cutoff) on 16 vCPUs.", "r²SCAN single point with band energies (68 atoms, 12 k-points, bands at 1 k-point): 16 s on 16 vCPUs (Intel Xeon).", "r²SCAN+SOC single point with band energies (68 atoms, 12 k-points, with a search for the band edges over many further k-points): 75 s on 16 vCPUs (AMD EPYC).", "Together these used 11 vCPU-hours."]}}